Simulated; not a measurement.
{"reaction": "AlCl3(NHMe2) → AlCl3 + HNMe2", "what": "Loss of NHMe2 from trichloro(dimethylamine)aluminium as a neutral molecule, in the gas", "ligands": {"NHMe2": "dimethylamine"}, "about": "Each species is calculated as one uncharged molecule in vacuum, in its lowest form found, whatever its form in a real solid, liquid or vapour. Molecules are chosen to fill series, and some have never been made.", "series": ["Loss of NHMe2 from MCl3(NHMe2) as a neutral molecule, in the gas", "Loss of L from AlCl3L as a neutral molecule, in the gas", "Loss of NHMe2 from Al(NHMe2)Z3 as a neutral molecule, in the gas"], "method": {"program": "The DFT code, in Gaussian basis sets, with all electrons and scalar relativity (X2C).", "structures": "Shapes, conformers and spins were searched with the learned potential OrbMol-v2. The lowest few of each spin were then relaxed in PBE0-D3(BJ), which also gave the harmonic vibrations. That used x2c-TZVPPall on C and H, and the energies' basis on other atoms.", "energies": "Single points on those structures, each with a search for lower electronic states, in x2c-TZVPPall (quadruple zeta from K on) with added diffuse functions, and with no counterpoise correction. Open shells are unrestricted, and so is a singlet where that lowers it. Each species has the spin that is lowest in ωB97M-V, which is the main method. ωB97M(2) is a double hybrid.", "CCSD(T)": "On restricted Hartree–Fock orbitals, in x2c-TZVPPall, plus MP2's change on going to x2c-QZVPPall with added diffuse functions. Hf to Hg instead have cc-pwCVTZ-PP and cc-pwCVQZ-PP, with core potentials. The valence is correlated, with any shells just under it, and the rest is frozen. It isn't extrapolated to a complete basis.", "thermal_terms": "An ideal gas at 1 bar, of rigid rotors with PBE0-D3(BJ)'s unscaled harmonic vibrations. The entropy of modes under about 100 cm⁻¹ is damped by Grimme's formula. Only one conformer counts, so entropies and free energies of floppy molecules are rough. All the methods share these terms, and the spin–orbit shift.", "charges_and_bond_orders": "Intrinsic charges and spin populations come from the DFT code's own form of intrinsic atomic orbitals, and bond orders are Wiberg–Mayer indices in similar orbitals.", "spin_orbit_coupling": "Only degenerate radicals' first-order lowering is counted, from their PBE0 orbitals, or for a free atom from the DFT code's built-in PBE atom."}, "check_against_measurements": "On 25 measured binding enthalpies of neutral ligands (mostly CO on transition metals, and amines and ethers on group 13), ωB97M-V is off by a mean of 13 kJ/mol (12%), and misses the marks that were set beforehand. Its changes between like molecules are 52% off, and 23 of the 27 clear ones have the right sign. The other methods' mean errors are PBE0-D3(BJ) 14% (a miss), r²SCAN-D4 17% (a miss), ωB97M(2) 27% (a miss), CCSD(T) 9.9% on 18. CCSD(T)'s leaves out 2 cases with a free Cu atom or opposed spins, withheld by a rule made after this check showed that such values can be far off.", "check_of_the_search": "Of 139 random reactions that were searched again, with 2.5 times the effort and other random starts, 0 of 263 species and 2 of 32 saddles came out over 4 kJ/mol lower. The largest fall in a barrier was 41 kJ/mol (13%). The reaction enthalpies moved by a mean of 0.1 kJ/mol (0.04%). That leaves out 1 whose repeat hadn't ended.", "products_less_reactants": {"enthalpy_at_298_K_kJ_per_mol": {"ωB97M-V": 181.5, "PBE0-D3(BJ)": 181.3, "r²SCAN-D4": 180.1, "ωB97M(2)": 183.2, "CCSD(T)": 182.3}, "agreement": "The 5 values agree on its sign. They span 3 kJ/mol, or 2% of ωB97M-V's.", "its_parts_kJ_per_mol": {"ωB97M-V electronic energy": 191.7, "spin–orbit shift": 0.0, "PBE0-D3(BJ) zero-point energy": -11.0, "heating to 298 K": 0.8}, "PBE0-D3(BJ)_entropy_at_298_K_J_per_mol_K": 165, "ωB97M-V_Gibbs_energy_at_1_bar_kJ_per_mol": {"298 K": 132, "500 K": 98, "700 K": 64}, "D3(BJ)_dispersion's_part_of_PBE0's_value_kJ_per_mol": 18.9}, "the_broken_bond_in_PBE0-D3(BJ)": {"ligand": "NHMe2", "distances_Å": {"Al–N": 1.992}, "bond_order": 0.42, "relaxed_force_constant_N_per_m": 153, "ligand's_intrinsic_charge_e": 0.28, "ligand's_Bader_charge_e": 0.03, "electronic_energy_to_part_the_unrelaxed_fragments_kJ_per_mol": 232, "their_relaxation_afterwards_kJ_per_mol": {"the rest": -36, "the ligand": -5}}, "ceilings_on_the_rate": {"method": "A rough ceiling, as no path was searched: the equilibrium constant, times the rate at which the two products would rejoin if every collision of hard spheres 5 Å across did so, and at most kT/h. A barrier to rejoining, a change of spin or the need to line up makes the real rate lower, perhaps by powers of ten. It's the forward rate alone, in the high-pressure limit, so a small molecule at a reactor's pressure can be far slower, and a surface far faster. The rates aren't checked against measurements, and an error of 10 kJ/mol changes one 8-fold at 300 °C. The methods share their entropies, whose error can be tenfold too, and isn't in the spread.", "200 °C": {"log10_of_the_rate_per_s": {"ωB97M-V": -1.5, "PBE0-D3(BJ)": -1.4, "r²SCAN-D4": -1.3, "ωB97M(2)": -1.6, "CCSD(T)": -1.5}, "spread_across_methods_in_powers_of_ten": 0.3, "in_ωB97M-V": {"set_by": "the products' parting", "ΔH_kJ_per_mol": 179, "log10_of_the_prefactor_of_exp(−ΔH/RT)_per_s": 18.3}}, "300 °C": {"log10_of_the_rate_per_s": {"ωB97M-V": 2.0, "PBE0-D3(BJ)": 2.0, "r²SCAN-D4": 2.1, "ωB97M(2)": 1.9, "CCSD(T)": 1.9}, "spread_across_methods_in_powers_of_ten": 0.3, "in_ωB97M-V": {"set_by": "the products' parting", "ΔH_kJ_per_mol": 178, "log10_of_the_prefactor_of_exp(−ΔH/RT)_per_s": 18.2}}, "400 °C": {"log10_of_the_rate_per_s": {"ωB97M-V": 4.5, "PBE0-D3(BJ)": 4.5, "r²SCAN-D4": 4.6, "ωB97M(2)": 4.3, "CCSD(T)": 4.4}, "spread_across_methods_in_powers_of_ten": 0.2, "in_ωB97M-V": {"set_by": "the products' parting", "ΔH_kJ_per_mol": 177, "log10_of_the_prefactor_of_exp(−ΔH/RT)_per_s": 18.2}}}, "species": [{"species": "AlCl3(NHMe2)", "name": "trichloro(dimethylamine)aluminium", "formula": "C2H7AlCl3N", "spin": "singlet", "starts_relaxed": {"by the learned potential": 32, "by DFT, until clearly higher": 1}, "in_PBE0-D3(BJ)": {"bonds_to_the_centre": [{"ligand": "Cl", "count": 3, "distances_Å": {"Al–Cl": 2.116}, "bond_order": 0.84, "relaxed_force_constant_N_per_m": 229, "ligand's_intrinsic_charge_e": -0.41}, {"ligand": "NHMe2", "count": 1, "distances_Å": {"Al–N": 1.992}, "bond_order": 0.42, "relaxed_force_constant_N_per_m": 153, "ligand's_intrinsic_charge_e": 0.28}], "angles_degrees": {"Cl–Al–Cl": [114, 116], "Cl–Al–N": [102, 103]}, "centre's_charge_e": {"intrinsic": 0.97, "Bader": 2.44}, "dipole_moment_D": 6.52, "highest_filled_level_eV": -8.46, "orbital_gap_eV": 7.74, "zero_point_energy_kJ_per_mol": 266.7, "entropy_at_298_K_J_per_mol_K": 419, "strongest_harmonic_infrared_bands_[cm⁻¹,km/mol]": [[510, 58], [562, 299], [930, 42], [1053, 61], [3062, 46]], "atoms_Å": "Al 0.000 0.000 0.000; Cl 0.981 -1.714 0.759; Cl -0.767 -0.226 -1.959; Cl 0.907 1.860 0.433; C -2.572 1.140 0.685; N -1.660 0.057 1.100; C -1.375 0.119 2.546; H -3.491 1.112 1.274; H -2.802 1.033 -0.373; H -2.069 2.094 0.842; H -2.118 -0.830 0.907; H -2.304 0.101 3.119; H -0.839 1.044 2.753; H -0.747 -0.724 2.826"}}, {"species": "AlCl3", "name": "aluminium trichloride", "formula": "AlCl3", "spin": "singlet", "starts_relaxed": {"by the learned potential": 16, "by DFT, until clearly higher": 3}, "in_PBE0-D3(BJ)": {"bonds_to_the_centre": [{"ligand": "Cl", "count": 3, "distances_Å": {"Al–Cl": 2.068}, "bond_order": 0.96, "relaxed_force_constant_N_per_m": 283, "ligand's_intrinsic_charge_e": -0.35}], "angles_degrees": {"Cl–Al–Cl": [120]}, "centre's_charge_e": {"intrinsic": 1.05, "Bader": 2.4}, "dipole_moment_D": 0.0, "highest_filled_level_eV": -9.4, "orbital_gap_eV": 7.9, "zero_point_energy_kJ_per_mol": 12.7, "entropy_at_298_K_J_per_mol_K": 313, "strongest_harmonic_infrared_bands_[cm⁻¹,km/mol]": [[143, 14], [202, 31], [624, 345]], "atoms_Å": "Al 0.000 0.000 0.000; Cl 0.428 1.221 -1.613; Cl 1.444 -0.356 1.436; Cl -1.870 -0.864 0.178"}}, {"species": "HNMe2", "name": "dimethylamine", "formula": "C2H7N", "smiles": "CNC", "spin": "singlet"}], "run_times": ["search over shapes, conformers and spins, with the learned potential OrbMol-v2, 3 runs (4 to 14 atoms): 15 to 68 s each on 4 vCPUs (AMD EPYC).", "PBE0-D3(BJ) relaxations and vibrations, in the DFT code (14 atoms): 129 s on 8 vCPUs (AMD EPYC).", "single points in four functionals, with PBE0's charges and bond orders, in the DFT code (14 atoms): 61 s on 8 vCPUs (AMD EPYC).", "PBE0-D3(BJ) relaxations and vibrations, in the DFT code, 2 runs (4 to 10 atoms): 17 to 50 s each on 4 vCPUs (AMD EPYC).", "single points in four functionals, with PBE0's charges and bond orders, in the DFT code, 2 runs (4 to 10 atoms): 18 to 28 s each on 4 vCPUs (AMD EPYC).", "CCSD(T) in a triple-zeta basis, and MP2 in a quadruple-zeta one, in the DFT code (14 atoms): 123 s on 16 vCPUs (AMD EPYC).", "CCSD(T) in a triple-zeta basis, and MP2 in a quadruple-zeta one, in the DFT code, 2 runs (4 to 10 atoms): 6 to 11 s each on 8 vCPUs (AMD EPYC).", "PBE0-D3(BJ) single points of the two unrelaxed fragments, in the DFT code (4 atoms): 9 s on 4 vCPUs (AMD EPYC)."]}